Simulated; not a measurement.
{"material": "amorphous SiO₂/largely crystalline HfO₂ with an oxide layer of 50% Pb and 50% Sr", "family": "dipole layers between amorphous silica and largely crystalline hafnia", "design": {"dopant": "Sr", "codopant": "Pb", "share": 50}, "added_cations_1e14_per_cm2": {"Pb": 3.63, "Sr": 3.63}, "method": "Learned potentials made this structure. NEP89 quenched the two films, and PET-MAD relaxed them, and then, with every mass set to 25 u, melted the middle of the stack at 5000 K, held it at 3200 K for 4.5 ps, cooled it to 1400 K in 9 ps and then to 100 K, and relaxed it. r²SCAN at 500 eV (PAW, Γ point, dipole correction) then relaxed it for up to 12 steps, towards 0.12 eV/Å. Atoms tagged 0 stayed where the potentials put them, and those tagged 2 moved as one body. The undoped stacks' and crystalline oxides' values were calculated beforehand in the DFT code, with the same PAW files. A threshold shift is the vacuum step of a blank, which is the same stack with a layer of HfO₂, less this stack's.", "check_against_measurements": "This method missed its check: for six elements, differences between mean shifts were 0.32 V off, where 0.25 was allowed and predicting no change gives 0.44. That supports a large change's direction, and not its size. The other quantities are unchecked. No measured shift was compared for Pb. Measured with Sr alone, in other stacks: the most negative of five caps of unknown dose (Kirsch et al., Applied Physics Letters, 2008), whose shifts were 0.25 to 0.6 V in size (Sivasubramani et al., VLSI Symposium 2007).", "limits": "There is no silicon channel, gate metal or fixed charge, and the layer was put at the interface by hand. The potentials have no explicit long-range electrostatics. PET-MAD's energies favour large dipoles more than r²SCAN's do, so it probably exaggerates differences between layers. The slab's free faces can set its gap. The melt's height is fixed by an assumed volume for each oxide, which the added thickness mostly repeats.", "note": "This is one small glass. Its step scatters from glass to glass by 0.6 to 1.2 V, depending on the layer, so only the mean of many is a prediction. A state's shares are as the DFT code divides it among the atoms, and another division would give other shares.", "zero_of_the_shifts": "The blank only adds HfO₂ to HfO₂, which should shift nothing, yet its vacuum step lies 0.26 ± 0.05 V from that of the stack with no layer, for an unknown cause. So the zero of these shifts is unsure by about that much, and those from the blank were mostly more negative than the measured ones.", "threshold_shift_of_all_cells_V": {"mean": -1.064, "standard_error": 0.081, "cells": 126, "mean_from_the_stack_with_no_layer": -0.791}, "r2SCAN": {"vacuum_step_hafnia_less_silica_eV": 0.153, "slab_gap_eV": 3.098, "highest_filled_state_shares": {"O": 0.72, "Si": 0.0, "Hf": 0.02, "Pb": 0.25, "Sr": 0.01}, "lowest_empty_state_shares": {"O": 0.47, "Si": 0.1, "Hf": 0.01, "Pb": 0.16, "Sr": 0.25}, "threshold_shift_V": -1.383, "largest_force_left_eV_per_angstrom": 0.52, "dopants": {"Pb": {"effective_coordination_number": 3.2, "oxygen_bond_angstrom": 2.298, "share_of_its_oxygens_on_Si": 0.09, "share_of_its_oxygens_on_Hf": 0.82}, "Sr": {"effective_coordination_number": 4.11, "oxygen_bond_angstrom": 2.486, "share_of_its_oxygens_on_Si": 0.36, "share_of_its_oxygens_on_Hf": 0.57}}, "Si_O_Si_bridges": 46, "oxygens_on_one_Si": 4, "O_O_bonds": 0}, "structure_from_the_learned_potentials": {"cell_angstrom": [10.5, 10.5, 29.0], "elements": "O Si O O Si Si O O O O O Si O Si O Si O O Si O O O O Si Si O Si O Si O Si O O O Si Si O O Si O O O Si O Si O Si Si Si O O O Si Si O O O Si O O O O O O O Si O O O O O O O O O Hf Hf O O O O O O O O Hf O O O O O O O Hf O O O O O O Hf Hf O O O O Hf O Hf Hf O O O Hf Hf O O O O Hf O O O Hf O Hf O O O Hf Hf Hf O Hf O Hf O Hf Hf Hf Hf O O Hf O Pb O Sr O Sr O Sr Sr O O Pb Pb O Pb O", "tags": "1000001100100110001011011011110010101011100100010011000011100010000010102122111222221221122212122111122111111221111212211121222222222211112211111111111111111111", "positions_angstrom": [[8.955, 9.379, 9.436], [5.124, 1.172, 6.03], [5.323, 3.706, 8.368], [8.865, 1.651, 5.733], [7.66, 2.62, 6.252], [10.136, 1.412, 6.703], [7.457, 0.511, 12.1], [3.581, 0.29, 10.429], [8.237, 4.099, 5.999], [4.528, 6.225, 8.374], [6.076, 1.665, 16.481], [8.641, 9.618, 7.86], [7.549, 8.554, 5.008], [3.624, 1.143, 11.888], [2.779, 2.536, 11.681], [0.167, 6.698, 8.394], [8.772, 8.165, 7.158], [3.753, 8.69, 8.835], [2.776, 10.0, 9.236], [9.89, 0.076, 7.581], [8.922, 3.718, 9.874], [5.161, 1.651, 12.326], [0.75, 8.021, 7.598], [0.321, 6.104, 11.527], [10.189, 10.142, 10.236], [2.434, 0.303, 7.893], [6.519, 7.242, 11.121], [9.492, 5.189, 11.94], [2.204, 3.751, 10.733], [3.368, 4.312, 9.775], [5.025, 7.752, 8.418], [9.002, 6.321, 5.189], [6.278, 1.735, 10.039], [10.246, 2.674, 7.731], [8.321, 9.597, 12.398], [6.013, 2.256, 8.565], [9.824, 9.826, 11.781], [3.163, 4.462, 6.97], [10.094, 2.706, 9.36], [1.579, 5.01, 11.514], [5.29, 7.215, 12.167], [3.552, 1.296, 5.649], [1.809, 5.321, 6.668], [0.864, 7.257, 12.462], [9.44, 5.14, 6.218], [1.423, 5.681, 8.221], [2.34, 0.419, 6.284], [8.242, 4.498, 11.154], [8.935, 7.883, 5.549], [7.305, 10.165, 7.135], [1.286, 9.672, 9.95], [8.3, 9.475, 13.99], [4.047, 4.688, 8.362], [1.264, 8.144, 6.048], [5.156, 1.198, 7.668], [0.493, 4.634, 5.948], [6.109, 7.834, 9.627], [6.632, 1.821, 11.607], [9.924, 1.228, 10.01], [9.471, 5.82, 7.695], [0.996, 1.225, 5.878], [10.416, 8.448, 5.145], [7.403, 3.251, 11.923], [2.024, 6.709, 5.802], [6.22, 2.295, 5.54], [6.49, 9.203, 6.087], [7.465, 2.416, 7.856], [5.609, 8.139, 6.942], [10.479, 6.764, 10.006], [2.268, 9.375, 5.761], [1.054, 3.144, 9.818], [5.518, 10.246, 5.352], [4.405, 5.049, 23.942], [5.798, 6.83, 18.422], [6.889, 10.298, 22.174], [8.364, 3.299, 23.561], [9.485, 6.692, 19.721], [6.82, 8.47, 16.276], [1.771, 8.759, 16.487], [1.639, 3.295, 22.176], [4.407, 8.547, 23.939], [6.886, 3.3, 22.179], [9.612, 3.307, 21.974], [4.407, 1.548, 23.939], [8.663, 6.39, 14.753], [5.774, 5.049, 22.469], [4.364, 10.3, 21.982], [7.964, 3.224, 18.216], [8.169, 1.524, 20.082], [1.639, 6.795, 22.178], [1.965, 1.543, 23.989], [9.659, 1.55, 23.928], [7.638, 8.284, 11.716], [0.526, 5.046, 22.461], [1.919, 1.528, 16.398], [7.219, 8.55, 23.99], [1.964, 5.043, 23.991], [0.26, 1.546, 20.242], [2.721, 2.939, 18.742], [5.219, 1.565, 20.207], [1.268, 1.526, 18.32], [0.529, 8.544, 22.458], [4.361, 6.801, 21.983], [3.04, 5.224, 19.853], [5.385, 10.191, 18.286], [2.616, 0.108, 18.879], [6.679, 1.588, 18.364], [2.4, 5.06, 16.747], [6.736, 8.687, 18.292], [0.529, 1.545, 22.458], [7.22, 1.548, 23.989], [6.601, 4.951, 16.336], [5.41, 3.46, 18.365], [9.295, 10.295, 19.768], [4.241, 3.504, 19.941], [1.965, 8.546, 23.989], [0.267, 4.98, 20.311], [6.888, 6.798, 22.179], [1.642, 10.296, 22.173], [1.527, 4.896, 18.555], [8.291, 8.413, 19.626], [8.537, 6.264, 17.858], [9.658, 5.051, 23.935], [9.29, 3.26, 19.843], [9.659, 8.547, 23.93], [8.365, 6.797, 23.562], [4.359, 3.304, 21.984], [9.612, 6.799, 21.973], [7.217, 5.048, 23.992], [3.11, 3.294, 23.568], [8.366, 10.297, 23.559], [5.776, 1.548, 22.467], [9.615, 10.299, 21.973], [3.112, 10.294, 23.565], [5.535, 5.096, 20.338], [6.86, 5.062, 18.405], [0.17, 3.345, 18.251], [4.291, 6.893, 19.836], [3.111, 6.794, 23.568], [5.777, 8.549, 22.467], [4.238, 10.158, 19.926], [0.634, 6.777, 18.451], [0.239, 8.595, 20.289], [1.616, 8.67, 18.686], [3.254, 7.426, 18.138], [9.168, 8.137, 15.863], [7.928, 10.441, 18.134], [3.98, 3.053, 16.469], [2.996, 8.508, 20.256], [6.399, 6.647, 14.615], [7.176, 5.716, 10.894], [2.94, 8.226, 12.01], [6.333, 10.494, 14.971], [5.579, 8.579, 20.312], [8.233, 5.046, 20.04], [1.317, 10.434, 15.062], [3.131, 7.029, 16.06], [3.15, 0.088, 13.008], [8.804, 4.554, 15.957], [0.147, 10.265, 18.23]]}, "structure_after_r2SCAN": {"cell_angstrom": [10.5, 10.5, 29.0], "elements": "O Si O O Si Si O O O O O Si O Si O Si O O Si O O O O Si Si O Si O Si O Si O O O Si Si O O Si O O O Si O Si O Si Si Si O O O Si Si O O O Si O O O O O O O Si O O O O O O O O O Hf Hf O O O O O O O O Hf O O O O O O O Hf O O O O O O Hf Hf O O O O Hf O Hf Hf O O O Hf Hf O O O O Hf O O O Hf O Hf O O O Hf Hf Hf O Hf O Hf O Hf Hf Hf Hf O O Hf O Pb O Sr O Sr O Sr Sr O O Pb Pb O Pb O", "tags": "1000001100100110001011011011110010101011100100010011000011100010000010102122111222221221122212122111122111111221111212211121222222222211112211111111111111111111", "positions_angstrom": [[8.952, 9.382, 9.424], [5.124, 1.172, 6.03], [5.323, 3.706, 8.368], [8.865, 1.651, 5.733], [7.66, 2.62, 6.252], [10.136, 1.412, 6.703], [7.352, 0.455, 12.091], [3.578, 0.43, 10.306], [8.237, 4.099, 5.999], [4.528, 6.225, 8.374], [4.657, 1.001, 15.805], [8.641, 9.618, 7.86], [7.549, 8.554, 5.008], [3.618, 1.209, 11.8], [2.714, 2.598, 11.698], [0.167, 6.698, 8.394], [8.772, 8.165, 7.158], [3.753, 8.69, 8.835], [2.792, 10.017, 9.226], [9.89, 0.076, 7.581], [8.87, 3.761, 9.847], [5.113, 1.804, 12.183], [0.75, 8.021, 7.598], [0.266, 6.109, 11.504], [10.176, 10.174, 10.205], [2.434, 0.303, 7.893], [6.429, 7.224, 11.071], [9.472, 5.182, 11.91], [2.166, 3.8, 10.73], [3.343, 4.299, 9.757], [5.025, 7.752, 8.418], [9.002, 6.321, 5.189], [6.334, 1.648, 9.985], [10.246, 2.674, 7.731], [8.246, 9.58, 12.346], [6.013, 2.256, 8.565], [9.753, 9.829, 11.722], [3.163, 4.462, 6.97], [10.044, 2.751, 9.362], [1.591, 5.092, 11.517], [5.072, 7.196, 11.908], [3.552, 1.296, 5.649], [1.809, 5.321, 6.668], [0.692, 7.262, 12.488], [9.44, 5.14, 6.218], [1.423, 5.681, 8.221], [2.34, 0.419, 6.284], [8.186, 4.505, 11.171], [8.935, 7.883, 5.549], [7.305, 10.165, 7.135], [1.29, 9.698, 9.962], [8.412, 9.395, 13.924], [4.047, 4.688, 8.362], [1.264, 8.144, 6.048], [5.156, 1.198, 7.668], [0.493, 4.634, 5.948], [6.166, 7.839, 9.554], [6.615, 1.803, 11.562], [9.909, 1.258, 9.996], [9.471, 5.82, 7.695], [0.996, 1.225, 5.878], [10.416, 8.448, 5.145], [7.411, 3.197, 11.854], [2.024, 6.709, 5.802], [6.22, 2.295, 5.54], [6.49, 9.203, 6.087], [7.465, 2.416, 7.856], [5.609, 8.139, 6.942], [10.476, 6.791, 9.995], [2.268, 9.375, 5.761], [0.979, 3.236, 9.843], [5.518, 10.246, 5.352], [2.64, 4.317, 23.181], [3.935, 6.105, 17.549], [5.125, 9.566, 21.413], [6.6, 2.567, 22.8], [7.711, 5.997, 19.042], [5.437, 7.728, 15.55], [-0.018, 7.813, 15.834], [-0.125, 2.563, 21.414], [2.643, 7.815, 23.178], [5.122, 2.568, 21.418], [7.847, 2.575, 21.213], [2.643, 0.816, 23.178], [7.109, 4.967, 14.297], [4.01, 4.317, 21.708], [2.6, 9.568, 21.221], [6.277, 2.571, 17.44], [6.429, 0.83, 19.292], [-0.125, 6.063, 21.417], [0.2, 0.811, 23.228], [7.895, 0.819, 23.166], [7.504, 8.281, 11.722], [-1.238, 4.314, 21.7], [0.194, 0.841, 15.66], [5.454, 7.818, 23.229], [0.2, 4.311, 23.23], [-1.485, 0.829, 19.48], [0.973, 2.196, 18.016], [3.47, 0.804, 19.484], [-0.43, 0.785, 17.503], [-1.235, 7.812, 21.697], [2.596, 6.069, 21.222], [1.282, 4.461, 19.127], [3.783, 9.432, 17.574], [0.939, -0.67, 18.036], [4.951, 0.833, 17.745], [0.691, 4.286, 15.969], [5.12, 7.857, 17.563], [-1.235, 0.813, 21.696], [5.456, 0.816, 23.228], [4.704, 4.024, 15.655], [3.702, 2.653, 17.68], [7.603, 9.595, 19.022], [2.47, 2.764, 19.19], [0.2, 7.815, 23.228], [-1.487, 4.252, 19.541], [5.124, 6.066, 21.418], [-0.122, 9.564, 21.411], [-0.187, 4.16, 17.759], [6.536, 7.786, 19.051], [6.528, 5.883, 17.293], [7.893, 4.319, 23.174], [7.617, 2.566, 19.074], [7.895, 7.815, 23.169], [6.601, 6.065, 22.801], [2.595, 2.572, 21.223], [7.848, 6.068, 21.212], [5.453, 4.316, 23.231], [1.346, 2.562, 22.807], [6.601, 9.565, 22.798], [4.012, 0.816, 21.706], [7.851, 9.567, 21.212], [1.347, 9.563, 22.804], [3.796, 4.385, 19.549], [5.078, 4.364, 17.723], [-1.55, 2.624, 17.448], [2.513, 6.16, 19.086], [1.347, 6.062, 22.807], [4.013, 7.817, 21.706], [2.529, 9.402, 19.155], [-1.252, 5.993, 17.636], [-1.495, 7.834, 19.538], [-0.116, 7.921, 17.956], [1.378, 6.541, 17.467], [7.905, 6.642, 15.47], [6.274, 9.723, 17.332], [2.465, 2.245, 15.622], [1.265, 7.795, 19.522], [4.926, 5.859, 14.159], [7.127, 5.719, 10.878], [2.802, 8.375, 12.04], [6.067, 9.905, 14.848], [3.837, 7.798, 19.546], [6.493, 4.309, 19.296], [0.254, 9.497, 14.391], [1.505, 6.219, 15.334], [3.192, 0.109, 12.843], [6.558, 2.908, 15.12], [-1.556, 9.516, 17.497]]}, "run_times": ["melt and quench of 2 cells with the learned potential PET-MAD, 64 runs (160 atoms): 3,573 to 6,079 s each on 4 vCPUs (AMD EPYC, Intel Xeon).", "r²SCAN relaxation, 128 runs (160 atoms): 104 to 586 s each on 16 vCPUs (AMD EPYC, Intel Xeon).", "HSE06 single point, 4 runs (160 atoms): 405 to 635 s each on 16 vCPUs (AMD EPYC)."]}